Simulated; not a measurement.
{"material": "amorphous SiO₂/largely crystalline HfO₂ with an oxide layer of 50% Be and 50% Tm", "family": "dipole layers between amorphous silica and largely crystalline hafnia", "design": {"dopant": "Be", "codopant": "Tm", "share": 50}, "added_cations_1e14_per_cm2": {"Be": 3.63, "Tm": 3.63}, "method": "Learned potentials made this structure. NEP89 quenched the two films, and PET-MAD relaxed them, and then, with every mass set to 25 u, melted the middle of the stack at 5000 K, held it at 3200 K for 4.5 ps, cooled it to 1400 K in 9 ps and then to 100 K, and relaxed it. r²SCAN in our DFT code at 500 eV (PAW, Γ point, dipole correction) then relaxed it for up to 12 steps, towards 0.12 eV/Å. Atoms tagged 0 stayed where the potentials put them, and those tagged 2 moved as one body. The undoped stacks' and crystalline oxides' values were calculated beforehand in our DFT code, with the same PAW files. A threshold shift is the vacuum step of a blank, which is the same stack with a layer of HfO₂, less this stack's. The learned potential is poor for open 4f shells, so it melted Lu in place of Tm, and only the DFT relaxation tells the two apart. There Tm is trivalent, with its 4f electrons held in the core, so their levels are left out of the gap.", "check_against_measurements": "This method missed its check: for six elements, differences between mean shifts were 0.32 V off, where 0.25 was allowed and predicting no change gives 0.44. That supports a large change's direction, and not its size. The other quantities are unchecked. No measured shift was compared for Be. No measured shift was compared for Tm.", "limits": "There is no silicon channel, gate metal or fixed charge, and the layer was put at the interface by hand. The potentials have no explicit long-range electrostatics. PET-MAD's energies favour large dipoles more than r²SCAN's do, so it probably exaggerates differences between layers. The slab's free faces can set its gap. The melt's height is fixed by an assumed volume for each oxide, which the added thickness mostly repeats.", "note": "This is one small glass. Its step scatters from glass to glass by 0.6 to 1.2 V, depending on the layer, so only the mean of many is a prediction. A state's shares are as our DFT code divides it among the atoms, and another division would give other shares.", "caution": "Some of these results are doubtful; see the notes after them.", "zero_of_the_shifts": "The blank only adds HfO₂ to HfO₂, which should shift nothing, yet its vacuum step lies 0.26 ± 0.05 V from that of the stack with no layer, for an unknown cause. So the zero of these shifts is unsure by about that much, and those from the blank were mostly more negative than the measured ones. This layer's mean shift is negative from the blank and positive from the stack with no layer, so the calculation doesn't show which way it moves a threshold.", "threshold_shift_of_all_cells_V": {"mean": -0.06, "standard_error": 0.083, "cells": 127, "mean_from_the_stack_with_no_layer": 0.203}, "r2SCAN": {"vacuum_step_hafnia_less_silica_eV": -1.638, "slab_gap_eV": 4.073, "highest_filled_state_shares": {"Si": 0.04, "O": 0.94, "Hf": 0.0, "Be": 0.0, "Tm": 0.02}, "lowest_empty_state_shares": {"Si": 0.0, "O": 0.39, "Hf": 0.6, "Be": 0.01, "Tm": 0.0}, "threshold_shift_V": 1.017, "largest_force_left_eV_per_angstrom": 0.11, "dopants": {"Be": {"effective_coordination_number": 3.16, "oxygen_bond_angstrom": 1.592, "share_of_its_oxygens_on_Si": 0.33, "share_of_its_oxygens_on_Hf": 0.56}, "Tm": {"effective_coordination_number": 5.45, "oxygen_bond_angstrom": 2.209, "share_of_its_oxygens_on_Si": 0.5, "share_of_its_oxygens_on_Hf": 0.6}}, "Si_O_Si_bridges": 42, "oxygens_on_one_Si": 13, "O_O_bonds": 0}, "structure_from_the_learned_potentials": {"cell_angstrom": [10.5, 10.5, 29.0], "elements": "Si O O Si Si O O O O Si O O O Si O Si O Si O O O O Si O Si Si Si Si O O Si O O O Si Si Si Si O O O O Si O O O Si O O O O O O O O Si O O O O O O O O O Si O Si O Si O Si O O O Hf O O Hf O Hf Hf Hf O O Hf Hf O Hf O O O Hf O Hf O O O O O Hf Hf O O Hf O Hf O O O O O O Hf Hf O O Hf O O O O O Hf O Hf O O O Hf O Hf O O O Hf Hf O O Hf O O O O Be Be O O Tm Tm O O O O O Be O O O Be Tm Tm", "tags": "011110101110101011011100011100110011010010000101001111111101111000100001212211212121211222211211112122212211112111122122121122222212211212112121111111111111111111", "positions_angstrom": [[6.169, 8.598, 8.755], [3.551, 0.028, 14.158], [9.725, 3.254, 9.79], [0.38, 8.743, 11.361], [10.367, 1.001, 11.792], [3.147, 6.063, 6.995], [2.984, 5.525, 11.46], [7.966, 6.501, 6.252], [5.398, 8.166, 10.135], [8.165, 7.798, 12.67], [6.856, 6.47, 15.558], [3.481, 0.656, 8.415], [9.532, 0.881, 13.177], [1.668, 5.991, 7.686], [6.671, 8.523, 12.474], [1.436, 3.488, 6.386], [1.723, 8.676, 14.246], [3.764, 1.588, 13.98], [7.749, 8.847, 8.946], [2.362, 5.264, 15.933], [5.029, 1.258, 10.433], [1.472, 7.588, 11.499], [9.06, 3.06, 6.732], [9.16, 4.525, 7.376], [2.323, 1.757, 8.603], [10.247, 3.733, 11.26], [1.533, 2.0, 16.095], [1.716, 6.181, 10.732], [2.502, 4.258, 5.373], [5.231, 5.897, 5.595], [8.831, 7.88, 9.648], [8.999, 4.889, 15.449], [0.892, 1.212, 9.124], [1.892, 6.64, 9.165], [5.352, 7.935, 11.75], [7.688, 5.495, 14.55], [6.396, 6.218, 6.739], [3.348, 8.938, 13.869], [6.425, 4.864, 7.676], [9.197, 1.808, 7.765], [9.737, 8.515, 12.515], [5.918, 7.503, 7.595], [6.14, 3.351, 7.1], [2.119, 2.193, 7.05], [5.834, 2.175, 8.169], [2.936, 2.714, 9.813], [3.899, 4.96, 6.023], [4.002, 8.62, 12.4], [10.445, 3.09, 5.792], [4.702, 3.563, 6.35], [8.29, 8.526, 14.306], [3.469, 1.988, 12.446], [0.53, 5.124, 10.977], [0.681, 2.407, 11.719], [9.194, 3.804, 12.438], [4.056, 2.44, 10.993], [4.886, 3.802, 11.286], [9.331, 0.835, 10.514], [7.493, 2.953, 6.217], [4.202, 4.52, 13.71], [5.342, 6.334, 12.089], [10.203, 8.725, 9.909], [2.764, 2.47, 15.028], [9.209, 6.753, 8.583], [0.376, 6.528, 6.765], [5.028, 0.92, 8.834], [8.278, 7.291, 11.025], [9.854, 1.72, 9.248], [5.696, 10.062, 8.334], [9.309, 6.097, 7.135], [1.32, 4.409, 7.746], [4.358, 5.07, 12.161], [7.394, 10.179, 21.809], [5.907, 8.076, 17.495], [2.141, 2.444, 23.575], [5.645, 3.815, 22.099], [8.224, 6.81, 17.79], [7.694, 9.535, 18.083], [3.896, 6.398, 23.202], [1.995, 8.84, 20.004], [2.144, 3.814, 22.102], [5.615, 10.192, 17.955], [9.144, 9.065, 22.102], [5.653, 9.142, 19.912], [5.647, 5.253, 23.625], [7.418, 2.955, 19.429], [0.516, 7.396, 19.483], [7.393, 7.653, 21.618], [0.396, 6.4, 23.202], [0.391, 7.652, 21.618], [9.144, 7.695, 23.575], [5.669, 6.527, 19.482], [1.767, 10.102, 18.316], [5.646, 0.003, 23.625], [2.278, 5.024, 18.085], [8.188, 6.273, 13.266], [0.233, 5.568, 18.312], [9.259, 3.612, 20.053], [2.141, 7.693, 23.577], [9.29, 2.832, 17.82], [2.143, 9.064, 22.103], [7.396, 6.4, 23.201], [3.889, 7.652, 21.619], [9.307, 9.691, 16.236], [0.394, 1.151, 23.2], [0.394, 10.178, 21.811], [0.4, 2.457, 19.305], [7.765, 1.631, 15.629], [2.206, 1.179, 19.528], [6.959, 4.091, 14.215], [0.39, 2.402, 21.616], [5.31, 1.952, 14.448], [9.232, 8.323, 19.952], [9.004, 4.922, 17.44], [7.302, 7.886, 19.349], [9.144, 0.003, 23.625], [3.888, 2.402, 21.616], [8.735, 0.805, 17.285], [0.396, 4.929, 21.812], [2.145, 0.002, 23.626], [2.064, 3.692, 19.88], [5.642, 2.445, 23.571], [2.301, 6.343, 19.679], [3.96, 7.68, 19.421], [2.147, 5.252, 23.627], [3.895, 1.151, 23.2], [9.142, 2.445, 23.571], [3.895, 4.928, 21.812], [5.642, 7.694, 23.573], [9.145, 3.816, 22.099], [1.883, 0.485, 16.533], [7.395, 1.151, 23.198], [3.894, 10.178, 21.812], [10.365, 0.622, 18.625], [4.604, 1.633, 17.808], [5.644, 9.066, 22.101], [3.756, 2.499, 19.528], [7.39, 2.404, 21.615], [5.585, 3.322, 20.066], [7.517, 8.464, 16.173], [9.146, 5.253, 23.625], [1.052, 8.242, 17.685], [7.395, 4.93, 21.81], [6.202, 10.174, 15.985], [6.396, 1.057, 15.266], [4.617, 3.063, 17.123], [4.867, 4.023, 15.947], [0.92, 10.225, 11.791], [5.639, 5.857, 17.347], [8.967, 2.787, 14.241], [3.71, 9.415, 18.156], [3.602, 6.632, 17.649], [4.047, 8.013, 14.988], [7.096, 1.267, 18.519], [7.139, 4.361, 18.012], [3.475, 4.46, 15.155], [0.084, 1.971, 15.426], [1.519, 2.986, 17.446], [4.037, 4.041, 18.201], [5.511, 3.648, 14.524], [10.199, 9.679, 14.329], [2.374, 7.432, 16.016]]}, "structure_after_r2SCAN": {"cell_angstrom": [10.5, 10.5, 29.0], "elements": "Si O O Si Si O O O O Si O O O Si O Si O Si O O O O Si O Si Si Si Si O O Si O O O Si Si Si Si O O O O Si O O O Si O O O O O O O O Si O O O O O O O O O Si O Si O Si O Si O O O Hf O O Hf O Hf Hf Hf O O Hf Hf O Hf O O O Hf O Hf O O O O O Hf Hf O O Hf O Hf O O O O O O Hf Hf O O Hf O O O O O Hf O Hf O O O Hf O Hf O O O Hf Hf O O Hf O O O O Be Be O O Tm Tm O O O O O Be O O O Be Tm Tm", "tags": "011110101110101011011100011100110011010010000101001111111101111000100001212211212121211222211211112122212211112111122122121122222212211212112121111111111111111111", "positions_angstrom": [[6.169, 8.598, 8.755], [3.601, 0.119, 14.109], [9.743, 3.265, 9.764], [0.409, 8.788, 11.316], [10.383, 1.042, 11.769], [3.147, 6.063, 6.995], [3.008, 5.577, 11.472], [7.966, 6.501, 6.252], [5.405, 8.169, 10.126], [8.213, 7.858, 12.637], [6.946, 6.54, 15.534], [3.481, 0.656, 8.415], [9.565, 0.939, 13.161], [1.668, 5.991, 7.686], [6.716, 8.573, 12.443], [1.436, 3.488, 6.386], [1.798, 8.757, 14.192], [3.832, 1.676, 13.932], [7.749, 8.847, 8.946], [2.459, 5.325, 15.886], [5.032, 1.282, 10.427], [1.494, 7.631, 11.478], [9.06, 3.06, 6.732], [9.16, 4.525, 7.376], [2.323, 1.757, 8.603], [10.258, 3.77, 11.222], [1.623, 2.093, 16.048], [1.737, 6.213, 10.734], [2.502, 4.258, 5.373], [5.231, 5.897, 5.595], [8.851, 7.899, 9.63], [9.087, 4.966, 15.412], [0.892, 1.212, 9.124], [1.892, 6.64, 9.165], [5.392, 7.973, 11.738], [7.767, 5.563, 14.524], [6.396, 6.218, 6.739], [3.415, 9.03, 13.825], [6.425, 4.864, 7.676], [9.197, 1.808, 7.765], [9.777, 8.573, 12.478], [5.918, 7.503, 7.595], [6.14, 3.351, 7.1], [2.119, 2.193, 7.05], [5.834, 2.175, 8.169], [2.943, 2.742, 9.784], [3.899, 4.96, 6.023], [4.049, 8.685, 12.361], [10.445, 3.09, 5.792], [4.702, 3.563, 6.35], [8.347, 8.604, 14.263], [3.489, 2.079, 12.412], [0.557, 5.152, 10.97], [0.689, 2.449, 11.696], [9.2, 3.866, 12.39], [4.077, 2.492, 10.952], [4.914, 3.86, 11.21], [9.324, 0.853, 10.518], [7.493, 2.953, 6.217], [4.277, 4.555, 13.662], [5.387, 6.376, 12.076], [10.223, 8.757, 9.87], [2.846, 2.571, 14.983], [9.209, 6.753, 8.583], [0.376, 6.528, 6.765], [5.028, 0.92, 8.834], [8.319, 7.319, 11.013], [9.854, 1.72, 9.248], [5.696, 10.062, 8.334], [9.309, 6.097, 7.135], [1.32, 4.409, 7.746], [4.404, 5.11, 12.119], [7.509, 10.297, 21.741], [6.006, 8.165, 17.451], [2.255, 2.561, 23.507], [5.76, 3.933, 22.031], [8.335, 6.892, 17.759], [7.784, 9.633, 18.028], [4.011, 6.516, 23.134], [2.094, 8.954, 19.942], [2.259, 3.931, 22.034], [5.707, 10.287, 17.888], [9.258, 9.183, 22.034], [5.754, 9.256, 19.853], [5.762, 5.371, 23.558], [7.528, 3.046, 19.37], [0.622, 7.501, 19.413], [7.508, 7.771, 21.55], [0.511, 6.518, 23.134], [0.506, 7.77, 21.55], [9.259, 7.812, 23.507], [5.766, 6.637, 19.43], [1.878, 10.216, 18.264], [5.761, 0.121, 23.557], [2.378, 5.123, 18.036], [8.278, 6.343, 13.252], [0.342, 5.674, 18.245], [9.368, 3.746, 19.982], [2.256, 7.811, 23.509], [9.386, 2.926, 17.768], [2.258, 9.182, 22.035], [7.511, 6.518, 23.133], [4.004, 7.77, 21.551], [9.377, 9.775, 16.19], [0.509, 1.268, 23.132], [0.509, 10.295, 21.744], [0.506, 2.561, 19.249], [7.83, 1.719, 15.597], [2.314, 1.292, 19.47], [7.036, 4.165, 14.187], [0.505, 2.519, 21.548], [5.384, 2.025, 14.385], [9.342, 8.443, 19.891], [9.107, 5.008, 17.4], [7.414, 7.994, 19.284], [9.259, 0.121, 23.557], [4.003, 2.519, 21.548], [8.831, 0.893, 17.237], [0.511, 5.047, 21.744], [2.26, 0.12, 23.558], [2.172, 3.802, 19.817], [5.756, 2.562, 23.503], [2.403, 6.453, 19.629], [4.066, 7.786, 19.357], [2.262, 5.37, 23.559], [4.01, 1.268, 23.132], [9.256, 2.562, 23.503], [4.009, 5.046, 21.744], [5.757, 7.812, 23.506], [9.259, 3.933, 22.032], [1.99, 0.583, 16.479], [7.51, 1.269, 23.13], [4.008, 10.295, 21.744], [10.474, 0.731, 18.561], [4.706, 1.731, 17.749], [5.758, 9.183, 22.033], [3.862, 2.608, 19.469], [7.505, 2.522, 21.547], [5.701, 3.417, 20.004], [7.598, 8.556, 16.119], [9.26, 5.371, 23.557], [1.149, 8.356, 17.625], [7.51, 5.048, 21.742], [6.278, 10.258, 15.923], [6.472, 1.137, 15.206], [4.718, 3.154, 17.075], [4.96, 4.103, 15.899], [0.943, 10.274, 11.757], [5.728, 5.931, 17.309], [9.035, 2.857, 14.203], [3.809, 9.514, 18.097], [3.693, 6.734, 17.592], [4.119, 8.116, 14.948], [7.194, 1.366, 18.458], [7.247, 4.466, 17.98], [3.552, 4.501, 15.108], [0.17, 2.052, 15.386], [1.622, 3.08, 17.396], [4.149, 4.146, 18.151], [5.588, 3.721, 14.474], [10.273, 9.744, 14.279], [2.443, 7.497, 15.959]]}, "notes_on_the_results": {"known_limit": "Where our DFT code holds a lanthanide's 4f shell in the core, it uses pslibrary's PAW files with an added f projector. That projector was set by agreement with VASP, so a repeat in VASP isn't wholly independent. "}, "run_times": ["melt and quench of 2 cells with the learned potential PET-MAD, 64 runs (162 atoms): 2,083 to 5,245 s each on 4 vCPUs (AMD EPYC, Intel Xeon).", "r²SCAN relaxation in our DFT code, 128 runs (162 atoms): 116 to 1,040 s each on 16 vCPUs (AMD EPYC, Intel Xeon).", "HSE06 single point in our DFT code, 4 runs (162 atoms): 441 to 1,067 s each on 16 vCPUs (AMD EPYC, Intel Xeon)."]}